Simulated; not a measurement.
{"formula": "Cs2VBr4Cl2", "space_group": "Fmmm", "property": "effective masses", "method": {"name": "r²SCAN+U+rVV10 without spin–orbit coupling or phonons, as the bare bands' conductivity masses, averaged over each edge's carriers at 300 K", "program": "The DFT code and BoltzTraP2 26.3.1", "known_error": "We have no test on magnets, whose masses depend strongly on the functional and the U."}, "notes": ["A carrier's mass is the harmonic mean over directions.", "The distance to the next band is the least at one k-point, among the states within 0.1 eV of the edge.", "The masses are averaged over magnetic domains.", "A density-of-states mass is that of one band with both spins which would hold as many carriers.", "The moments are held in their order, which a real crystal may have lost at 300 K. Another order, even of nearly the same energy, can halve or double a heavy mass.", "Values are capped at 50 mₑ. A heavier mass is only rough, and the interpolation's noise can make it far too light.", "These masses can depend strongly on the U, and with the same U two codes differed by a quarter in one of our tests. Real carriers in such a crystal may hop as small polarons, which are left out.", "Coordinates of k are in the reciprocal axes of the conventional cell.", "The remaining notes are on the crystal's structure and ground state.", "In our tests on five chlorides and bromides, the gap in r²SCAN with a U was up to 1.5 eV too narrow.", "r²SCAN+U+rVV10 can choose the wrong magnetic order, or give one to a crystal that really has none.", "A U can give moments to a compound with one d electron that really has none, as it does the metal SrVO₃, and VO₂, whose ions really pair.", "With a U, an order of the d orbitals can distort a crystal far more than it really does."], "caution": "Some of these results are doubtful; see the notes after them.", "structure": {"cell": {"a": 10.392, "b": 10.421, "c": 10.525}, "sites": [["Cs", "8f", 0.25, 0.25, 0.25], ["V", "4a", 0, 0, 0], ["Br", "8g", 0.24, 0, 0], ["Br", "8i", 0, 0, 0.2386], ["Cl", "8h", 0, 0.2209, 0]], "relaxed_in": "r²SCAN+U+rVV10 (U = 1 eV on V)", "starting_structure": "a calculated one from the Alexandria database"}, "values": {"electron_mass_mₑ": 2.7, "electron_masses_by_direction_mₑ": {"along a": 2.0, "along b": 2.4, "along c": 5.3}, "electron_density_of_states_mass_mₑ": 1.6, "effective_density_of_conduction_states_at_300_K_per_cm3": 5.2e+19, "conduction_bottom_at": "zone-boundary point k = (0, 0, 1)", "distance_to_the_next_conduction_band_of_its_spin_eV": 0.14, "distance_to_the_conduction_bottom_of_the_other_spin_eV": 0.89, "hole_mass_mₑ": 1.3, "hole_masses_by_direction_mₑ": {"along c": 0.86, "along a": 0.9, "along b": "over 50"}, "hole_density_of_states_mass_mₑ": 2.5, "effective_density_of_valence_states_at_300_K_per_cm3": 9.8e+19, "valence_top_at": "Γ", "distance_to_the_next_valence_band_of_its_spin_eV": 0.21, "distance_to_the_valence_top_of_the_other_spin_eV": 0.0}, "ground_state": {"method": "r²SCAN+U+rVV10", "program": "dft", "energy_above_hull_meV_per_atom": 11, "magnetic_order": "ferromagnetic", "kind_of_order_is_decided_in_this_method": false}, "notes_on_the_results": {"notes": ["Holes, whose edge lies at Γ: 0.86 mₑ along c, 0.90 along a and 84 along b, with a harmonic mean of 1.31. Their density-of-states mass, that of one band with both spins which would hold as many carriers as all their valleys do, is 2.48 mₑ. At the edge's own wavevector, the next band of its spin lies 0.36 eV lower. Among the states within 0.1 eV of the edge, that vertical distance falls to about 0.21 eV. The other spin's edge lies at about the same level.", "The gap of these bands, 0.70 eV, is well under HSE06's, 1.59, but HSE06 can overstate the gaps of such compounds, so either may be the nearer.", "The remaining notes are on the crystal's structure and ground state.", "The crystal's structure is within 0.1 Å of space group I4/mmm.", "The crystal's relaxation began in space group I4/mmm with 9 atoms in the primitive cell, and didn't keep that symmetry.", "The magnetic order is undecided, since the lowest states are too close to rank with confidence. The spins lie 7.4 Å or more apart and hardly couple, so they would be paramagnetic at all but the lowest temperatures.", "The gap depends on the order: in r²SCAN+U+rVV10 and on the same k-points, another state, with opposed spins and no net moment, has a gap that is 0.13 eV wider."]}, "run_times": {"this_property": ["r²SCAN+U+rVV10 single point with band energies, 5 runs (9 atoms, 128 k-points, spin-polarised): from 14 s (bands at 63 k-points) to 28 s (bands at 320 k-points) on 16 vCPUs (AMD EPYC), summing to 2.0 min.", "BoltzTraP2, band interpolation and Boltzmann transport (9 atoms, 12 bands, 577 irreducible k-points): 7 s on 4 vCPUs (Intel Xeon).", "Together these used 32 vCPU-minutes."]}}